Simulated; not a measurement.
{"formula": "Sr4AgAuN2", "space_group": "Amm2", "property": "Mössbauer parameters", "of": {"nucleus": "197Au"}, "method": {"name": "r²SCAN", "program": "dft", "known_error": "Those of linear gold(I) were 11 to 38% too small, and those of square-planar gold(III) up to 1.9 mm/s off, most of all where the measured one is near zero."}, "notes": ["Spin–orbit coupling is left out, which can move the gradients at and beside Au. In our tests it moved some heavy elements' by next to nothing, and Bi's in Bi₂Se₃ by over half.", "The line was fitted to shifts from −1.47 to +2.45 mm/s, so one outside that range may be further off."], "caution": "The crystal's structure or ground state is in some doubt; see the notes after the results.", "structure": {"cell": {"a": 5.251, "b": 3.767, "c": 19.255}, "sites": [["Sr", "2a", 0, 0, 0], ["Sr", "2a", 0, 0, 0.1825], ["Sr", "2b", 0.5, 0, 0.3874], ["Sr", "2b", 0.5, 0, 0.5704], ["Ag", "2a", 0, 0, 0.8217], ["Au", "2b", 0.5, 0, 0.7485], ["N", "2a", 0, 0, 0.5926], ["N", "2b", 0.5, 0, 0.9776]], "relaxed_in": "r²SCAN", "starting_structure": "a calculated one from the Open Quantum Materials Database"}, "values": {"sites": {"Au": {"isomer_shift_mm_per_s": null, "quadrupole_splitting_mm_per_s": -1.65, "Vzz_1e21_V_per_m2": -15.5, "asymmetry": 0.15, "Vzz_axis": "along a"}}}, "ground_state": {"method": "r²SCAN", "program": "dft", "energy_above_hull_meV_per_atom": 5, "magnetic_order": "none"}, "notes_on_the_results": {"notes": ["The parameters are for atoms at rest. Velocities are for the γ ray of 77.3 keV. The splitting has the sign of eQVzz, for the ground level's tabulated quadrupole moment Q of +547 mb (Stone, IAEA, INDC(NDS)-0833, 2021).", "At Au the isomer shift comes out as +6.73 mm/s.", "By Löwdin's projections in the DFT code, Au's d orbitals hold 9.78 electrons, and dxy + dx²−y² − (dxz + dyz)/2 − dz² is +0.01, with z along the axis of Vzz. These counts move charge from anions to cations, so they compare only between sites with like neighbours, and to about 0.03 electron. A positive imbalance makes Vzz more positive, but uneven p orbitals, which aren't counted, often outweigh it.", "The isomer shift is against a source in Pt, from the density at the nucleus by a straight line that is fitted to the measured shifts of 12 sites. It misses those by nearly a fifth of their range, so the shift isn't given as a value.", "The remaining notes are on the crystal's structure and ground state.", "The ground state's bands, in r²SCAN, touch or overlap only slightly, and that functional can close a real gap."]}, "run_times": {"this_property": ["r²SCAN single point with electric field gradients (8 atoms, 1,980 k-points): 93 s on 4 vCPUs (Intel Xeon).", "r²SCAN single point with electric field gradients on a coarser k-mesh as a check (8 atoms, 960 k-points): 2.7 min on 4 vCPUs (Intel Xeon).", "r²SCAN single point (8 atoms, 450 k-points): 43 s on 4 vCPUs (AMD EPYC).", "Together these used 20 vCPU-minutes."]}}